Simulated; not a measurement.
{"formula": "Zr3TiS8", "space_group": "R-3m", "property": "phonon spectrum", "method": {"name": "harmonic phonons by finite displacements in r²SCAN+rVV10", "program": "The DFT code for the forces and phonopy 4.13 for the interpolation, with our own scripts for the force constants and sums", "known_error": "In our tests of r²SCAN on insulators without moments, the highest optical frequency at Γ, without any longitudinal shift, was typically 1.3% from the measured one (91 crystals) and the entropy at 298 K 1.2% (62), with nine in ten within about 6 and 4%, but one soft polar mode was 30% too low."}, "notes": ["The force constants are from frozen waves at 4 distinct wavevectors, on a superlattice that is at least 14 Å across.", "The LO–TO splitting is from Born charges and ε∞ found by perturbation theory with r²SCAN.", "The optical frequencies at Γ are without the shift of the longitudinal modes.", "The sums over the modes are given whether or not the crystal survives to each temperature, and leave out anharmonicity and thermal expansion.", "An instability between the calculated wavevectors could be missed, as could a weak one to a uniform strain.", "The Debye temperature is that of a Debye spectrum with the same mean frequency, and can lie far from the usual one, which rests on the sound waves.", "The dispersion's lines are in the reciprocal axes of the conventional cell, and run from Γ up to the wave that doubles the primitive cell. A point with * is interpolated, which is least sure for the lowest branches, and can make a real mode imaginary. At ζ = 0 the longitudinal modes have their shift for that direction.", "Wavevectors q are in the reciprocal axes of the conventional cell."], "caution": "The crystal's structure or ground state is in some doubt; see the notes after the results.", "values": {"has_imaginary_modes": false, "highest_frequency_cm-1": 362, "optical_frequencies_at_gamma_cm-1": [54, 54, 68, 91, 96, 96, 140, 140, 179, 187, 187, 203, 203, 215, 223, 223, 250, 256, 256, 258, 271, 271, 274, 274, 280, 312, 333, 334, 334, 337, 338, 338, 338], "highest_longitudinal_frequency_at_gamma_cm-1": 359, "frequencies_at_zone_boundary_cm-1": {"q = (0, 0, 3/2)": [18, 18, 55, 56, 56, 71, 92, 96, 96, 143, 143, 182, 186, 186, 204, 204, 213, 226, 226, 252, 256, 256, 257, 273, 273, 278, 278, 289, 308, 327, 331, 332, 332, 332, 332, 362], "q = (1/2, 0, 1/2)": [45, 46, 56, 76, 80, 81, 138, 144, 145, 153, 162, 186, 195, 199, 217, 225, 231, 241, 249, 250, 255, 256, 260, 264, 291, 302, 303, 303, 307, 315, 316, 319, 325, 327, 352, 356], "q = (0, 1/2, 1)": [50, 51, 55, 78, 81, 82, 136, 140, 143, 156, 161, 189, 197, 202, 214, 228, 229, 242, 248, 251, 258, 258, 260, 264, 298, 299, 300, 305, 314, 318, 318, 322, 329, 331, 331, 335]}, "dispersion_cm-1": {"(ζ, 0, 0)": {"ζ = 0": [0, 0, 0, 54, 57, 68, 91, 96, 109, 140, 179, 185, 187, 192, 203, 215, 223, 223, 250, 256, 256, 258, 271, 271, 273, 274, 280, 312, 333, 334, 334, 336, 337, 338, 338, 348], "ζ = 3/4*": [49, 52, 57, 59, 76, 88, 92, 117, 134, 147, 179, 186, 189, 202, 203, 217, 227, 237, 249, 252, 254, 257, 265, 269, 278, 284, 286, 292, 306, 320, 322, 322, 332, 335, 349, 349], "ζ = 3/2": [50, 51, 55, 78, 81, 82, 136, 140, 143, 156, 161, 189, 197, 202, 214, 228, 229, 242, 248, 251, 258, 258, 260, 264, 298, 299, 300, 305, 314, 318, 318, 322, 329, 331, 331, 335]}, "(ζ, ζ, 0)": {"ζ = 0": [0, 0, 0, 54, 57, 68, 91, 96, 109, 140, 179, 185, 187, 192, 203, 215, 223, 223, 250, 256, 256, 258, 271, 271, 273, 274, 280, 312, 333, 334, 334, 336, 337, 338, 338, 348], "ζ = 1/3*": [43, 49, 52, 74, 95, 96, 106, 150, 160, 163, 183, 184, 199, 202, 216, 224, 227, 239, 249, 250, 254, 259, 259, 263, 299, 301, 304, 310, 311, 312, 317, 319, 327, 331, 336, 341], "ζ = 1/2": [50, 51, 55, 78, 81, 82, 136, 140, 143, 156, 161, 189, 197, 202, 214, 228, 229, 242, 248, 251, 258, 258, 260, 264, 298, 299, 300, 305, 314, 318, 318, 322, 329, 331, 331, 335]}, "(0, 0, ζ)": {"ζ = 0": [0, 0, 0, 54, 54, 68, 91, 96, 96, 140, 140, 179, 187, 187, 203, 203, 215, 223, 223, 250, 256, 256, 258, 271, 271, 274, 274, 280, 312, 333, 334, 334, 338, 338, 338, 359], "ζ = 3/4*": [13, 13, 39, 55, 55, 69, 91, 96, 96, 142, 142, 181, 187, 187, 204, 204, 214, 224, 224, 251, 256, 256, 258, 272, 272, 276, 276, 285, 310, 329, 333, 333, 335, 335, 335, 361], "ζ = 3/2": [18, 18, 55, 56, 56, 71, 92, 96, 96, 143, 143, 182, 186, 186, 204, 204, 213, 226, 226, 252, 256, 256, 257, 273, 273, 278, 278, 289, 308, 327, 331, 332, 332, 332, 332, 362]}}, "density_of_states": {"bin_width_cm-1": 20, "percent_of_modes": [0, 1, 8, 4, 4, 2, 2, 4, 4, 5, 7, 5, 13, 6, 6, 11, 10, 5, 0]}, "mean_frequency_cm-1": 219, "mean_frequency_by_element_cm-1": {"Zr": 151, "Ti": 189, "S": 249}, "debye_temperature_of_the_mean_frequency_K": 421, "widest_gap_cm-1": 0, "zero_point_energy_meV_per_atom": 40.8, "vibrational_free_energy_meV_per_atom": {"50 K": 40, "100 K": 37, "200 K": 22, "298 K": -2, "600 K": -119, "1000 K": -333}, "vibrational_entropy_J_per_K_mol_atoms": {"50 K": 2.9, "100 K": 8.5, "200 K": 19.8, "298 K": 28.3, "600 K": 44.8, "1000 K": 57.3}, "isochoric_heat_capacity_J_per_K_mol_atoms": {"50 K": 4.9, "100 K": 12.1, "200 K": 19.9, "298 K": 22.4, "600 K": 24.3, "1000 K": 24.7}, "isochoric_specific_heat_at_298_K_J_per_g_K": 0.466, "mean_on_site_force_constant_N_per_m": {"Zr": 175, "Ti": 129, "S": 127}, "rms_displacement_along_one_axis_at_298_K_Å": {"Zr": 0.117, "Ti": 0.115, "S": 0.102}, "rms_displacement_along_one_axis_at_0_K_Å": {"Zr": 0.044, "Ti": 0.052, "S": 0.051}, "rms_displacement_by_axis_at_298_K_Å": {"Zr": {"c": 0.163, "perpendicular to c": 0.085}, "Ti": {"c": 0.143, "perpendicular to c": 0.097}, "S": {"c": 0.113, "perpendicular to c": 0.096}}}, "structure": {"cell": {"a": 7.235, "c": 17.923}, "sites": [["Zr", "9d", 0.5, 0, 0.5], ["Ti", "3b", 0, 0, 0.5], ["S", "6c", 0, 0, 0.2482], ["S", "18h", 0.16, 0.84, 0.5792]], "relaxed_in": "r²SCAN+rVV10", "starting_structure": "a calculated one from the Alexandria database"}, "ground_state": {"method": "r²SCAN+rVV10", "program": "dft", "energy_above_hull_meV_per_atom": 26, "magnetic_order": "none"}, "notes_on_the_results": {"notes": ["The zone's boundary is listed only where a wave doubles the cell. The softest mode there has 49% of its kinetic energy on Zr and 42% on S, and moves the atoms mostly perpendicular to c.", "The spectrum has no gap wider than 6 cm⁻¹.", "The remaining notes are on the crystal's structure and ground state.", "The crystal's relaxation began in space group C2/m with 12 atoms in the primitive cell, and ended within 0.03 Å of the higher symmetry of space group R-3m.", "At its size, the gap in r²SCAN+rVV10 is typically 20 to 40% too narrow, by our tests, and can be under half the real one."]}, "run_times": {"this_property": ["r²SCAN+rVV10 single point (12 atoms, 6×6×6 k-mesh): 18 s on 4 vCPUs (AMD EPYC).", "r²SCAN+rVV10 single point, 40 runs: from 16 s (12 atoms, 6×6×6 k-mesh) to 55 s (24 atoms, 108 k-points) on 16 vCPUs (AMD EPYC), summing to 23 min.", "r²SCAN DFPT permittivity and Born charges with their ground state (12 atoms, 100 k-points, 480-point k-mesh for the field's response in a reduced basis, 1,120-point k-mesh for the sum of the electric susceptibility): 7.2 min on 16 vCPUs (AMD EPYC).", "phonopy, phonon spectrum and thermal properties from given force constants (12 atoms): 6 s on 4 vCPUs (AMD EPYC).", "phonopy, phonon density of states from given force constants (12 atoms): 4 s on 4 vCPUs (AMD EPYC).", "phonopy, phonon dispersion from given force constants (12 atoms): 3 s on 4 vCPUs (AMD EPYC).", "Together these used 8.2 vCPU-hours."]}}